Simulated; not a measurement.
{"formula": "Y6Rh5Pd", "space_group": "Cmmm", "property": "orbital make-up of the electronic states", "method": {"name": "r²SCAN, with Löwdin's projections of the states", "program": "our DFT code", "known_error": "In our tests on 61 crystals, our DFT code and VASP agreed within 0.05 eV on a centre and 1 point on a share nine times in ten, but another choice of orbitals often changes a share by 10 to 60% of itself, and typically moves a centre by 0.1 eV, or by 0.3 for an early metal's d and 0.7 for a metal's p."}, "notes": ["Our DFT code projects the states on free atoms' orbitals, made orthogonal by Löwdin's method, and our own script averages over energy, so counts and shares are approximate.", "A shell's centre is the mean energy of the middle 80% of its filled states, over all its element's atoms, and its marks are the means around their 10% and 90% points. Its count includes its share of the bonds, so a formally empty shell has one too.", "Energies are from the Fermi level, and states are counted down to −12 eV, or −17 for Y 4d. A shell may have gaps between its marks, so its centre is a mean and needn't be a level. Weight in a distant band can pull a mark far out, and the centre too.", "Densities of states are of both spins, and are converged to about 5%, except beside narrow peaks and in dips. Those at the Fermi level are averaged over about 0.1 eV, so beside a steep edge they take in its tail.", "The rest of the states lies in shells that aren't named, such as most elements' outer s, or in no orbital, as between the atoms. Most metals' empty p shells aren't projected on, so their neighbours' counts and shares take in part of that weight.", "The d shell of Y is wide enough to take in part of the neighbours' states, so its weight in the filled states and at the Fermi level can be too high."], "values": {"filled_shells": {"Y 4d": {"electrons_per_atom": 2.0, "centre_eV": -2.56, "lower_mark_eV": -3.9, "upper_mark_eV": -0.7}, "Rh 4d": {"electrons_per_atom": 8.4, "centre_eV": -2.47, "lower_mark_eV": -3.5, "upper_mark_eV": -1.5}, "Pd 4d": {"electrons_per_atom": 9.3, "centre_eV": -3.56, "lower_mark_eV": -4.1, "upper_mark_eV": -2.3}}, "states_at_the_fermi_level_per_eV_per_atom": 0.49, "mean_states_per_eV_per_atom_in_ranges_from_the_fermi_level": {"−1.5 to 0 eV": 0.47, "−0.3 to 0 eV": 0.39, "0 to 0.3 eV": 0.55, "0 to 1.5 eV": 0.67}, "shares_at_the_fermi_level_percent": {"Rh 4d": 39, "Y 4d": 38, "Pd 4d": 3, "the rest": 20}, "states_at_the_fermi_level_per_eV_per_atom_of_its_element": {"Y 4d": 0.37, "Rh 4d": 0.47, "Pd 4d": 0.18}}, "structure": {"cell": {"a": 4.85, "b": 14.559, "c": 6.854}, "sites": [["Y", "4k", 0, 0, 0.2468], ["Y", "8n", 0, 0.3318, 0.2492], ["Rh", "2b", 0.5, 0, 0], ["Rh", "4i", 0, 0.1666, 0], ["Rh", "4j", 0, 0.1662, 0.5], ["Pd", "2c", 0.5, 0, 0.5]], "relaxed_in": "r²SCAN", "starting_structure": "a calculated one from the Alexandria database"}, "ground_state": {"method": "r²SCAN", "program": "our DFT code", "energy_above_hull_meV_per_atom": 7, "magnetic_order": "none"}, "notes_on_the_results": {"notes": ["Within 1.5 eV of the Fermi level the density of states, per eV and atom and averaged over about 0.1 eV, is highest (0.89) at the upper end of that range. Within 1.5 eV of the Fermi level it is lowest (0.33) at −0.30 eV."]}, "run_times": {"this_property": ["Our DFT code, r²SCAN single point with density of states (12 atoms, 320 k-points, 1,960-point k-mesh for the density of states): 55 s on 16 vCPUs (AMD EPYC)."]}}